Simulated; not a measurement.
{"formula": "CrPO2", "space_group": "P2/c", "property": "band gap", "method": {"name": "HSE06, without phonons or spin–orbit coupling", "program": "dft", "known_error": "In our tests HSE06 left no gap in two magnets that are measured to have one of about 1 eV or more."}, "notes": ["The calculation keeps the crystal's symmetry, so it could miss a gap that needs orbitals or charges to order, or atoms to pair.", "The remaining notes are on the crystal's structure and ground state.", "r²SCAN+U can choose the wrong magnetic order, or give one to a crystal that really has none."], "caution": "The crystal's structure or ground state is in some doubt; see the notes after the results.", "values": {"band_gap_eV": 0.0, "sizes_of_the_largest_moments_within_atomic_spheres_μB": {"Cr": 2.42}}, "structure": {"cell": {"a": 6.327, "b": 2.873, "c": 5.105, "beta": 106.2}, "sites": [["Cr", "2e", 0, 0.2318, 0.25], ["P", "2f", 0.5, 0.6462, 0.25], ["O", "4g", 0.1726, 0.277, 0.6397]], "relaxed_in": "r²SCAN+U (U = 1 eV on Cr)", "starting_structure": "a calculated one from the Alexandria database"}, "ground_state": {"method": "r²SCAN+U", "program": "dft", "energy_above_hull_meV_per_atom": 444, "band_gap_eV": 0.0, "magnetic_order": "antiferromagnetic"}, "notes_on_the_results": {"notes": ["The remaining notes are on the crystal's structure and ground state.", "The crystal's relaxation began in space group R-3m with 4 atoms in the primitive cell, and didn't keep that symmetry.", "Another structure of this formula, one from Alexandria in space group C2/m, lies 107 meV per atom below the crystal.", "Against the structure on which the magnetic orders were first compared, the lowest one's relaxation strains the crystal by up to 2.3% and shifts atoms by up to 0.31 Å.", "The crystal comes out as a metal with its U, which suits insulators: a U favours moments, and an order of charges or orbitals that would open a gap can be missed."]}, "run_times": {"this_property": ["HSE06 single point with band energies, 2 runs (16 atoms, 90 k-points, bands at 9 k-points, spin-polarised): 30 s to 1.7 min each on 16 vCPUs.", "PBEsol+U single point, 6 runs (16 atoms, 20 k-points, spin-polarised): 7 to 10 s each on 4 vCPUs (Intel Xeon), summing to 49 s.", "PBEsol+U search for the lowest filling of the orbitals (16 atoms, 20 k-points, spin-polarised, light settings): 6 s on 4 vCPUs (Intel Xeon).", "Together these used 39 vCPU-minutes."]}}